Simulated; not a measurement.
{"formula": "BeZnGe2As4", "space_group": "I-4", "property": "vacancy", "of": {"defect": "As vacancy", "charge": 0}, "method": {"name": "r²SCAN supercell, relaxed in a fixed cell", "program": "dft", "known_error": "In 25 pure metals the vacancy's energy was 0.3 eV from the measured one on average and up to 1.1 eV off, and five vacancies other than O's in compounds with a gap were 0.2 to 1.1 eV too low; no alloy or metallic compound was checked, and of magnetic compounds only two oxides, whose O vacancies were 0.3 and 0.9 eV too high."}, "notes": ["It is in a supercell of 64 atoms that repeats every 11.1 Å.", "In the compound the chemical potential of As is at most its element's, and wherever it is lower, the vacancy costs less by as much.", "Only the neutral defect was calculated, though in a crystal with a gap a charged one may cost less."], "values": {"formation_energy_with_its_atom_put_in_its_element_eV": 2.39, "the_same_with_no_atom_moved_eV": 3.07, "element_as": "black As (space group Cmce, not its usual form)", "change_of_net_moment_muB": null}, "structure": {"cell": {"a": 5.53, "c": 11.049}, "sites": [["Be", "2a", 0, 0, 0], ["Zn", "2c", 0, 0.5, 0.25], ["Ge", "2b", 0, 0, 0.5], ["Ge", "2d", 0, 0.5, 0.75], ["As", "8g", 0.2363, 0.2369, 0.12]], "relaxed_in": "r²SCAN", "starting_structure": "a calculated one from the Open Quantum Materials Database"}, "ground_state": {"method": "r²SCAN", "program": "dft", "energy_above_hull_meV_per_atom": 9, "magnetic_order": "none"}, "notes_on_the_results": {"notes": ["Relaxing moves the nearest atoms: 1 Be by 0.45 Å outwards; 1 Zn by 0.21 Å outwards; 2 Ge by 0.34 Å inwards on average. The only distance that shortens by 0.4 Å or more, to under 3.6 Å, is Ge–Ge, from 3.91 to 3.37 Å.", "It has a moment of 0.80 μB. This cell's electrons don't divide between the spins in whole numbers, as a lone defect's would, so its moment is unsure. The crystal's gap in r²SCAN is 0.91 eV, and the vacancy leaves 1.0 empty states in it, about 0.3 eV above the valence band (from −0.2 to 0.5 eV in this cell). Its filled levels lie in the valence band or near it, so any electrons that it frees lie that low, which doesn't rule out a deep donor.", "A learned potential (PET-OMat) gave DFT its first guess, and found no other low minimum by pushing the atoms around this vacancy. From the undistorted crystal, DFT reached the same energy.", "The remaining notes are on the crystal's structure and ground state.", "At its size, the gap in r²SCAN is typically 20 to 40% too narrow, by our tests, and can be under half the real one."]}, "run_times": {"this_property": ["The learned potential PET-OMat, relaxations of a supercell with a vacancy (63 atoms, 1 defect position): 39 s on 16 vCPUs (AMD EPYC).", "r²SCAN relaxation in a fixed cell, 5 runs (9 k-points): from 21 s (64 atoms, 4 steps) to 2.0 min (63 atoms, spin-polarised, 4 steps) on 16 vCPUs, summing to 6.6 min.", "r²SCAN single point, 6 runs (63 atoms, spin-polarised): from 61 s (9 k-points) to 2.0 min (16 k-points) on 16 vCPUs (Intel Xeon), summing to 8.7 min.", "r²SCAN single point, 2 runs (8 atoms): 9 s (72 k-points) and 11 s (128 k-points) on 4 vCPUs (Intel Xeon).", "Together these used 4.3 vCPU-hours.", "Its runs, timed or not, include those on the perfect crystal, but not any shared ones behind its element's energy."]}}